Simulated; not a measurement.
{"formula": "ScVO4", "space_group": "P2/c", "property": "phonon spectrum", "method": {"name": "harmonic phonons by finite displacements in r²SCAN", "program": "The DFT code for the forces and phonopy 4.13 for the interpolation, with our own scripts for the force constants and sums", "known_error": "In our tests of r²SCAN on insulators without moments, the highest optical frequency at Γ, without any longitudinal shift, was typically 1.3% from the measured one (91 crystals) and the entropy at 298 K 1.2% (62), with nine in ten within about 6 and 4%, but one soft polar mode was 30% too low."}, "notes": ["The force constants are from frozen waves at 8 distinct wavevectors, on a superlattice that is at least 9 Å across.", "The LO–TO splitting is from Born charges and ε∞ found by perturbation theory with r²SCAN.", "The optical frequencies at Γ are without the shift of the longitudinal modes.", "The sums over the modes are given whether or not the crystal survives to each temperature, and leave out anharmonicity and thermal expansion.", "An instability between the calculated wavevectors could be missed, as could a weak one to a uniform strain.", "The Debye temperature is that of a Debye spectrum with the same mean frequency, and can lie far from the usual one, which rests on the sound waves.", "The dispersion's lines are in the reciprocal axes of the conventional cell, and run from Γ up to the wave that doubles the primitive cell. A point with * is interpolated, which is least sure for the lowest branches, and can make a real mode imaginary. At ζ = 0 the longitudinal modes have their shift for that direction. On a superlattice under 10 Å across, a low mode with * can be off by half or more, as one was in our test of HfVGe. Here the interpolation may well make the lowest modes too soft.", "Wavevectors q are in the reciprocal axes of the conventional cell.", "The remaining notes are on the crystal's structure and ground state.", "In our tests on thirteen oxides of pentavalent V, the gap in r²SCAN was from 13% narrower than the measured one to 30% wider, and more often wider."], "caution": "Some of these results are doubtful; see the notes after them.", "values": {"has_imaginary_modes": false, "highest_frequency_cm-1": 924, "optical_frequencies_at_gamma_cm-1": [60, 122, 128, 146, 177, 218, 243, 256, 263, 267, 283, 294, 311, 326, 353, 363, 364, 410, 418, 430, 434, 446, 527, 532, 537, 558, 631, 685, 697, 734, 755, 791, 864], "highest_longitudinal_frequency_at_gamma_cm-1": 913, "frequencies_at_zone_boundary_cm-1": {"q = (0, 1/2, 0)": [24, 93, 113, 156, 165, 168, 175, 179, 201, 246, 252, 256, 293, 299, 318, 321, 341, 343, 357, 360, 386, 410, 450, 461, 479, 515, 530, 531, 544, 682, 704, 712, 717, 750, 859, 870], "q = (1/2, 0, 0)": [79, 95, 111, 117, 167, 185, 203, 206, 238, 247, 266, 280, 290, 312, 314, 316, 321, 326, 355, 367, 376, 446, 454, 455, 457, 494, 523, 548, 622, 653, 663, 670, 699, 820, 837, 924], "q = (1/2, 1/2, 0)": [104, 134, 164, 170, 180, 197, 208, 226, 234, 248, 258, 268, 284, 294, 296, 308, 324, 349, 350, 379, 392, 403, 444, 455, 470, 498, 528, 532, 626, 631, 661, 685, 754, 785, 852, 866], "q = (0, 0, 1/2)": [108, 108, 124, 124, 180, 180, 210, 210, 241, 241, 255, 255, 281, 281, 304, 304, 328, 328, 370, 370, 384, 384, 419, 419, 502, 502, 545, 545, 636, 636, 693, 693, 809, 809, 825, 825], "q = (1/2, 0, 1/2)": [111, 111, 163, 163, 179, 179, 193, 193, 245, 245, 257, 257, 274, 274, 305, 305, 353, 353, 373, 373, 393, 393, 433, 433, 497, 497, 549, 549, 607, 607, 672, 672, 781, 781, 843, 843], "q = (1/2, 1/2, 1/2)": [124, 124, 161, 161, 180, 180, 198, 198, 253, 253, 261, 261, 274, 274, 298, 298, 360, 360, 374, 374, 386, 386, 447, 447, 509, 509, 528, 528, 609, 609, 696, 696, 756, 756, 835, 835], "q = (0, 1/2, 1/2)": [125, 125, 168, 168, 184, 184, 209, 209, 246, 246, 254, 254, 264, 264, 321, 321, 352, 352, 362, 362, 402, 402, 461, 461, 476, 476, 524, 524, 604, 604, 687, 687, 766, 766, 856, 856]}, "dispersion_cm-1": {"(ζ, 0, 0)": {"ζ = 0": [0, 0, 0, 122, 128, 144, 146, 177, 218, 247, 256, 263, 267, 283, 297, 326, 352, 353, 363, 410, 417, 418, 430, 446, 478, 527, 532, 558, 573, 631, 685, 697, 755, 791, 864, 907], "ζ = 1/4*": [23, 68, 122, 130, 152, 159, 163, 198, 236, 249, 249, 253, 258, 298, 299, 321, 338, 359, 368, 381, 404, 436, 442, 447, 469, 517, 525, 550, 592, 638, 678, 685, 727, 810, 849, 917], "ζ = 1/2": [79, 95, 111, 117, 167, 185, 203, 206, 238, 247, 266, 280, 290, 312, 314, 316, 321, 326, 355, 367, 376, 446, 454, 455, 457, 494, 523, 548, 622, 653, 663, 670, 699, 820, 837, 924]}, "(0, ζ, 0)": {"ζ = 0": [0, 0, 0, 60, 122, 128, 146, 203, 218, 243, 256, 263, 267, 294, 300, 311, 326, 353, 363, 364, 410, 418, 434, 446, 492, 527, 532, 537, 572, 685, 697, 712, 734, 755, 863, 864], "ζ = 1/4*": [19, 60, 97, 102, 141, 148, 163, 193, 203, 241, 263, 267, 281, 306, 308, 314, 315, 354, 356, 365, 401, 413, 441, 448, 490, 524, 533, 536, 553, 684, 702, 711, 725, 753, 860, 868], "ζ = 1/2": [24, 93, 113, 156, 165, 168, 175, 179, 201, 246, 252, 256, 293, 299, 318, 321, 341, 343, 357, 360, 386, 410, 450, 461, 479, 515, 530, 531, 544, 682, 704, 712, 717, 750, 859, 870]}, "(0, 0, ζ)": {"ζ = 0": [0, 0, 0, 75, 122, 128, 146, 177, 218, 255, 256, 263, 267, 283, 294, 326, 337, 353, 363, 364, 410, 418, 430, 446, 493, 527, 532, 558, 631, 670, 685, 697, 755, 791, 831, 864], "ζ = 1/4*": [64, 75, 96, 136, 148, 152, 167, 202, 222, 237, 252, 259, 272, 275, 305, 307, 329, 358, 372, 377, 382, 408, 427, 429, 494, 521, 535, 549, 629, 657, 688, 696, 776, 800, 826, 853], "ζ = 1/2": [108, 108, 124, 124, 180, 180, 210, 210, 241, 241, 255, 255, 281, 281, 304, 304, 328, 328, 370, 370, 384, 384, 419, 419, 502, 502, 545, 545, 636, 636, 693, 693, 809, 809, 825, 825]}}, "density_of_states": {"bin_width_cm-1": 50, "percent_of_modes": [0, 2, 7, 9, 9, 12, 8, 11, 6, 5, 7, 2, 3, 6, 3, 3, 3, 3, 0]}, "mean_frequency_cm-1": 401, "mean_frequency_by_element_cm-1": {"Sc": 242, "V": 358, "O": 451}, "debye_temperature_of_the_mean_frequency_K": 769, "widest_gap_cm-1": 0, "zero_point_energy_meV_per_atom": 74.5, "vibrational_free_energy_meV_per_atom": {"50 K": 74, "100 K": 73, "200 K": 67, "298 K": 53, "600 K": -23, "1000 K": -179}, "vibrational_entropy_J_per_K_mol_atoms": {"50 K": 0.6, "100 K": 3.2, "200 K": 10.1, "298 K": 16.6, "600 K": 31.1, "1000 K": 43.1}, "isochoric_heat_capacity_J_per_K_mol_atoms": {"50 K": 1.7, "100 K": 6.3, "200 K": 13.9, "298 K": 18.1, "600 K": 22.7, "1000 K": 24.1}, "isochoric_specific_heat_at_298_K_J_per_g_K": 0.68, "mean_on_site_force_constant_N_per_m": {"Sc": 193, "V": 530, "O": 233}, "rms_displacement_along_one_axis_at_298_K_Å": null, "rms_displacement_along_one_axis_at_0_K_Å": null, "rms_displacement_by_axis_at_298_K_Å": null}, "measured": ["Measured on ScVO4 (I41/a): highest zone-centre phonon 826.1 cm⁻¹ (powder, Raman)."], "structure": {"cell": {"a": 4.75, "b": 5.249, "c": 4.947, "beta": 96.97}, "sites": [["Sc", "2e", 0, 0.2473, 0.25], ["V", "2f", 0.5, 0.6972, 0.25], ["O", "4g", 0.2512, 0.0971, 0.5981], ["O", "4g", 0.2653, 0.4215, -0.0023]], "relaxed_in": "r²SCAN", "starting_structure": "a calculated one from the Open Quantum Materials Database"}, "ground_state": {"method": "r²SCAN", "program": "dft", "energy_above_hull_meV_per_atom": 57, "magnetic_order": "none"}, "notes_on_the_results": {"notes": ["No mode is imaginary at the wavevectors that were calculated. Between them the interpolation dips to 22i cm⁻¹ in a few modes, which is probably its own error. Calculated directly at q = (1/6, 0, 0), where it gave 15i, the lowest mode is 28 cm⁻¹.", "The zone's boundary is listed only where a wave doubles the cell. The softest mode there has 46% of its kinetic energy on V, 34% on Sc and 21% on O.", "The spectrum has no gap wider than 6 cm⁻¹.", "The displacements are unsettled and may be far off, and the sums at 50 to 200 K are less sure than the rest, since they rest on the longest waves, which the interpolation makes too soft.", "The remaining notes are on the crystal's structure and ground state.", "The crystal lies 57 meV per atom above another structure of this formula, a measured one (COD 4501809) in space group I4_1/amd."]}, "run_times": {"this_property": ["r²SCAN single point, 2 runs (12 atoms): 19 s (256 k-points) and 35 s (216 k-points) on 4 vCPUs (AMD EPYC).", "r²SCAN single point, 93 runs: from 10 s (12 atoms, 256 k-points) to 57 s (72 atoms, 36 k-points) on 16 vCPUs (AMD EPYC), summing to 35 min.", "r²SCAN DFPT permittivity and Born charges with their ground state (12 atoms, 126 k-points, further k-points of its own for the field's response): 13 s on 16 vCPUs (AMD EPYC).", "phonopy, phonon spectrum and thermal properties from given force constants (12 atoms): 5 s on 4 vCPUs (AMD EPYC).", "phonopy, phonon density of states from given force constants (12 atoms): 3 s on 4 vCPUs (AMD EPYC).", "phonopy, phonon dispersion from given force constants (12 atoms): 2 s on 4 vCPUs (AMD EPYC).", "Together these used 9.5 vCPU-hours."]}}